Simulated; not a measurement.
{"property": "formation energy and charge levels of a defect in a 2D semiconductor or insulator", "host": "monolayer h-BN (honeycomb)", "formula": "BN", "defect": "an adatom of In", "symbol": "In_ad", "series": ["Adatoms on monolayer h-BN, with what is put in changing", "Monolayers with In as an adatom, with the host changing"], "method": "Plane-wave PAW DFT in our DFT code, on a free-standing monolayer that repeats only in its plane, with no symmetry and no vibrations. r²SCAN+rVV10 made 84 rough relaxations in a cell of 50 sites at one k-point, from different sites, remade bonds, random moves and net spins, and from the lowest neutral shapes among 120 relaxations in the learned potential PET-MAD and in another. r²SCAN+rVV10 relaxed the lowest few at each charge in the main cell of 162 sites at Γ, and HSE06, which has no dispersion here, relaxed the lowest few of those, and each charge's shape at the next. r²SCAN+rVV10 also tried HSE06's lowest. rev-vdW-DF2 relaxed only r²SCAN+rVV10's lowest, or failing that HSE06's. Each of these three functionals has its own lattice, which is held. Forces were brought under 0.025 eV/Å. The charges from −2 to +2 were tried. The screened hybrid is a single point on HSE06's structure. It is r²SCAN with a share of exact exchange that follows the sheet's calculated screening, from 18% at short range to 100% at long range. Spin–orbit coupling is only in the values that name it, which are single points with any moment along the normal. Each listed charge's lowest state in the main cell was tested by our DFT code's search for lower electronic states. A charged cell is corrected to a lone defect by our own form of the dielectric-slab correction (after Komsa and others, Phys. Rev. X 4, 031044), with r²SCAN+rVV10's static polarisabilities and the far atoms' potentials.", "lab_check_and_known_error": "This kind missed its lab check for levels, sites and ionisation energies, and passed it for the type of doping. The levels were measured by tunnelling in Mo and W dichalcogenides on substrates, while these sheets are free, and are themselves uncertain by 0.1 to 0.35 eV. With spin–orbit shifts added, HSE06's one-electron levels missed 21 measured depths by 0.30 eV on average (14% of the gap, against a mark of 10%), mostly by being shallower, and ordered 87% of clearly different pairs rightly. Its charge transition levels missed 12 by 0.29 eV (15%), the screened hybrid's by 0.27 (14%), and both ordered only 55% rightly. HSE06 had the measured type of doping in 24 of 26 cases, and the site, shape or spin in 10 of 14, some of them measured on thicker crystals, and two hosts' ionisation energies missed by 3% on average. Before doubtful measurements were set aside those were 25 of 29, 10 of 15 and, for three hosts, 6%. No formation energy was checked against a measurement. In r²SCAN+rVV10, and mostly in Mo and W dichalcogenides, a cell about twice as large moved formation energies and levels by 0.02 eV on average (under 1% of the mean energy or gap), though a shallow carrier's can move by 0.2. In that functional VASP repeated 49 formation energies to 0.02 eV on average (0.7% of their mean size), and 99 levels to under 0.01 eV (0.3% of the gap). In 59 cases from across this kind, a search with three times the starts found an HSE06 state that was over 0.1 eV lower (4% of a typical gap) at 10 of 195 charges, by up to 0.85 eV, though at none in a Mo or W dichalcogenide.", "definitions": "A defect counts as named while its guests stay near their sites and no other atom leaves its own by most of a bond. Other defects of the same atoms, such as swaps, weren't searched in full. Charge transition levels are thermodynamic, between the lowest shapes and spins found at each charge, and include the weakly screened energy of charging a sheet in vacuum. Of the band gaps, only the screened hybrid's and G₀W₀'s have that energy too, so a level just beyond another method's edge (a negative depth) can be inside a free sheet's gap. The screened hybrid's depths can be a few tenths of an eV too large, as its gap is mostly wider than G₀W₀'s and lacks spin–orbit coupling. A substrate or a dielectric would narrow the gap, and make donors and acceptors shallower. A carrier spreads over the cell if its mean weight on the outer half of the atoms is over 60% of that on all. A charge that is only such a carrier isn't counted, and a method that doesn't hold a charge has no value for its levels. A defect that is positive at mid-gap acts as a donor, and one that is negative as an acceptor, while a neutral one may still be a deep trap. There two charges are given where a level lies within 0.1 eV, and a neutral defect's spread carrier counts as given up. The screening length is 2π times the in-plane polarisability. One-electron levels are Kohn–Sham eigenvalues above that method's valence band, aligned by the far atoms with no charge correction. They're among the ten bands on either side of the last filled one, less those that spread over the cell. Without spin or spin–orbit coupling each holds two electrons. HSE06's solid reservoirs have r²SCAN+rVV10's cells, which are scaled to its own minimum unless they hold layers, chains or molecules. In a limit that is rich in one of the host's elements, the monolayer sets the other's, and no further compound is considered. A method in which the monolayer is unstable against its elements has no such limits. Heights count from the bent sheet, and nearest atoms are in Å from the defect's middle, with z along the normal. Moments are Hirshfeld's. A small v is a vacancy.", "notes": ["The bottom of this sheet's conduction band is a weakly bound state near the vacuum level, so depths from it are less sure.", "In_ad(0) has its shortest bond at 2.98 Å in r²SCAN+rVV10, which has dispersion, against HSE06's 3.32.", "In_ad(-1) has its shortest bond at 3.13 Å in r²SCAN+rVV10, which has dispersion, against HSE06's 3.45.", "At the charge +2, r²SCAN+rVV10 didn't hold a further hole at the defect.", "At the charge -2 the atoms ended in HSE06 as another defect than when neutral, or didn't settle, so the levels and the stable charges leave it out.", "In HSE06 the charge -1 is stable over less than 0.15 eV, which is within the method's error."], "host_values": {"lattice_constants_Å": {"HSE06": [2.495], "r²SCAN+rVV10": [2.499], "rev-vdW-DF2": [2.509]}, "bonds_in_HSE06_Å": {"B–N": [1.44]}, "band_gap_eV": {"HSE06": 5.67, "screened hybrid": 7.72, "r²SCAN+rVV10": 5.21, "rev-vdW-DF2": 4.36, "r²SCAN+rVV10 with spin–orbit coupling": 5.21, "G₀W₀ from r²SCAN, on HSE06's structure": 7.34}, "valence_band_from_the_vacuum_eV": {"HSE06": -6.57, "screened hybrid": -7.85, "r²SCAN+rVV10": -6.04, "rev-vdW-DF2": -5.97, "r²SCAN+rVV10 with spin–orbit coupling": -6.04}, "static_screening_length_in_r²SCAN+rVV10_Å": 8.6, "formation_energy_eV_per_formula_unit": {"HSE06": -2.67, "r²SCAN+rVV10": -2.69, "rev-vdW-DF2": -2.55}}, "formation_energy_when_neutral_eV": {"from solid In (I4/mmm)": {"HSE06": 2.25, "r²SCAN+rVV10": 2.32, "rev-vdW-DF2": 2.13}}, "energy_released_as_the_free_neutral_atom_joins_the_sheet_eV": {"HSE06": 0.07, "r²SCAN+rVV10": 0.32, "rev-vdW-DF2": 0.29}, "charge_with_the_Fermi_level_at_mid_gap": {"HSE06": "0", "screened hybrid": "0", "r²SCAN+rVV10": "0", "rev-vdW-DF2": "0"}, "charges_stable_within_the_gap": {"HSE06": [1, 0, -1], "screened hybrid": [1, 0, -1]}, "charge_transition_levels": [{"transition": "(+1/0)", "from_the_vacuum_eV": {"HSE06": -4.16, "screened hybrid": -4.26, "r²SCAN+rVV10": -4.13, "rev-vdW-DF2": -4.22, "r²SCAN+rVV10 with spin–orbit coupling": -4.16}, "above_the_valence_band_eV": {"HSE06": 2.41, "screened hybrid": 3.58, "r²SCAN+rVV10": 1.91, "rev-vdW-DF2": 1.75, "r²SCAN+rVV10 with spin–orbit coupling": 1.88}, "below_the_conduction_band_eV": {"HSE06": 3.26, "screened hybrid": 4.14, "r²SCAN+rVV10": 3.3, "rev-vdW-DF2": 2.61, "r²SCAN+rVV10 with spin–orbit coupling": 3.33}}, {"transition": "(0/-1)", "caution": "Some of these results are doubtful; see the notes after them.", "from_the_vacuum_eV": {"HSE06": -0.97, "screened hybrid": -1.04, "r²SCAN+rVV10": -1.14, "r²SCAN+rVV10 with spin–orbit coupling": -1.13}, "above_the_valence_band_eV": {"HSE06": 5.6, "screened hybrid": 6.8, "r²SCAN+rVV10": 4.9, "r²SCAN+rVV10 with spin–orbit coupling": 4.91}, "below_the_conduction_band_eV": {"HSE06": 0.07, "screened hybrid": 0.92, "r²SCAN+rVV10": 0.31, "r²SCAN+rVV10 with spin–orbit coupling": 0.29}, "notes_on_the_results": {"caution": ["In HSE06, the screened hybrid, r²SCAN+rVV10 and r²SCAN+rVV10 with spin–orbit coupling electrons reach far into the cell's vacuum, so that state may not be bound."]}}], "agreement_of_the_methods": "HSE06, r²SCAN+rVV10 and rev-vdW-DF2 agree on the sign of the formation energy from the elements, and span 0.19 eV, or 8% of the largest. HSE06, screened hybrid, r²SCAN+rVV10 and rev-vdW-DF2 agree on its charge at mid-gap. From the vacuum, the 4 functionals' (+1/0) levels span 0.13 eV, or 2% of HSE06's gap. From the vacuum, the 3 functionals' (0/-1) levels span 0.17 eV, or 3% of HSE06's gap.", "states": [{"charge": 1, "method": "HSE06", "net_spin_μB": 0, "structure": "One In lies 2.54 Å from the sheet's middle plane, in a hollow, with 3 N at 2.88 Å and 3 B at 2.95 Å.", "Bader_charges_e": ["In +0.83"], "one_electron_levels_in_the_gap_eV": {"HSE06": ["3.13 (×2): empty, 76% on In, 14% on N, 10% on B", "3.97: empty, 71% on In, 16% on N, 13% on B", "5.39 (×2): empty, 69% on B, 26% on N, 5% on In", "5.54: empty, 51% on B, 41% on N, 7% on In"], "r²SCAN+rVV10 with spin–orbit coupling": ["2.43 (×2): empty", "2.68 (×2): empty", "3.65 (×2): empty", "4.63 (×4): empty", "4.94 (×2): empty", "5.07 (×4): empty"]}, "charge_correction_eV": 0.99, "nearest_atoms": ["In 0.00 0.00 2.56", "N 1.24 0.72 0.07", "N 0.00 -1.44 0.07", "N -1.25 0.72 0.07", "B 0.00 1.46 0.00", "B 1.26 -0.73 0.00", "B -1.27 -0.73 0.00"]}, {"charge": 0, "method": "HSE06", "net_spin_μB": 1, "structure": "One In lies 3.34 Å from the sheet's middle plane, with 1 N at 3.32 Å and 3 B at 3.58 (×2) and 3.77 Å. No covalent bond's length joins the In to the sheet.", "largest_moments_μB": ["In 0.87"], "Bader_charges_e": ["In +0.05"], "one_electron_levels_in_the_gap_eV": {"HSE06": ["3.49: up, filled, 86% on In, 7% on B, 7% on N", "4.43: up, empty, 83% on In, 9% on N, 8% on B", "4.71: up, empty, 80% on In, 11% on N, 9% on B", "4.68: down, empty, 82% on In, 9% on B, 9% on N", "4.98: down, empty, 78% on In, 12% on N, 10% on B", "5.20: down, empty, 74% on In, 13% on B, 12% on N"], "r²SCAN+rVV10 with spin–orbit coupling": ["3.17: filled", "3.73: empty", "4.03: empty", "4.40: empty", "4.73 (×2): empty"]}, "nearest_atoms": ["In 0.00 0.00 3.34", "N 0.28 0.18 0.04", "B 0.28 -1.26 0.00", "B -0.97 0.91 0.00", "B 1.53 0.90 0.02"]}, {"charge": -1, "method": "HSE06", "net_spin_μB": 2, "structure": "One In lies 3.47 Å from the sheet's middle plane, in line with a site of N along the normal, with 1 N at 3.45 Å and 3 B at 3.74 Å. No covalent bond's length joins the In to the sheet.", "largest_moments_μB": ["In 1.55"], "Bader_charges_e": ["In -0.72"], "one_electron_levels_in_the_gap_eV": {"HSE06": ["0.15: up, filled, 82% on N, 11% on B, 7% on In", "5.25 (×2): up, filled, 76% on In, 13% on B, 12% on N", "0.97: down, filled, 93% on In"], "r²SCAN+rVV10 with spin–orbit coupling": ["0.16 (×3): filled", "0.74: filled", "4.57: filled", "4.71: filled"]}, "charge_correction_eV": 1.13, "nearest_atoms": ["In 0.00 0.00 3.42", "N -0.01 -0.01 -0.03", "B 1.24 0.71 -0.04", "B -1.25 0.71 -0.03", "B -0.01 -1.45 -0.03"]}], "run_times": ["r²SCAN+rVV10 single point in our DFT code (50 atoms): 9 s on 4 vCPUs (AMD EPYC).", "r²SCAN+rVV10 rough relaxations of the search, up to eight in turn, in our DFT code, 18 runs (51 atoms): 52 to 6,680 s each on 4 vCPUs (AMD EPYC, Intel Xeon).", "relaxations with a learned potential, and not DFT (51 atoms): 4 s on one shared H100.", "relaxations with the learned potential PET-MAD, and not DFT (51 atoms): 72 s on 16 vCPUs (Intel Xeon).", "r²SCAN+rVV10 single point in our DFT code, 5 runs (162 to 163 atoms): 28 to 160 s each on 16 vCPUs (AMD EPYC).", "r²SCAN+rVV10 relaxation in our DFT code, 11 runs (163 atoms): 154 to 3,617 s each on 16 vCPUs (AMD EPYC, Intel Xeon).", "HSE06 single point in our DFT code (162 atoms): 16 s on one H200.", "HSE06 relaxation in our DFT code, 3 runs (163 atoms): 160 to 1,197 s each on 16 vCPUs (AMD EPYC).", "HSE06 relaxation in our DFT code, 5 runs (163 atoms): 17 to 150 s each on one H200.", "HSE06 search for a lower electronic state in our DFT code, 3 runs (163 atoms): 28 to 61 s each on one H200.", "r²SCAN+rVV10 search for a lower electronic state in our DFT code, 3 runs (163 atoms): 138 to 329 s each on 16 vCPUs (AMD EPYC).", "screened hybrid single point in our DFT code (162 atoms): 33 s on one H200.", "screened hybrid single point with a search for a lower electronic state in our DFT code, 3 runs (163 atoms): 46 to 151 s each on one H200.", "rev-vdW-DF2 single point in our DFT code (162 atoms): 27 s on 16 vCPUs (AMD EPYC).", "rev-vdW-DF2 relaxation with a search for a lower electronic state in our DFT code, 3 runs (163 atoms): 110 to 454 s each on 16 vCPUs (AMD EPYC).", "r²SCAN+rVV10 spin–orbit single point in our DFT code (162 atoms): 14 s on one H200.", "r²SCAN+rVV10 spin–orbit single point with a search for a lower electronic state in our DFT code, 3 runs (163 atoms): 14 to 29 s each on one H200."]}